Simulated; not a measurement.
{"formula": "MnAu5", "space_group": "P-62m", "property": "plasma frequency and Fermi velocity", "method": {"name": "r²SCAN", "program": "The DFT code and BoltzTraP2 26.3.1", "known_error": "In our tests on 28 metals, its plasma frequencies missed the measured ones by 13% in the median and were mostly too high, most of all in the magnets Fe and FeSn, at 1.7 and 2.6 times the measured."}, "notes": ["BoltzTraP2 interpolated the bands from 1140 irreducible k-points. The sums over the Fermi surface are at 300 K, without spin–orbit coupling, averaged over magnetic domains. The plasma frequency is Drude's, unscreened. All electrons are taken to have one mean free path λ, which isn't calculated. Correlations that make electrons heavier are left out.", "These are the figures of the magnetic order that is given, and can change much with that order.", "The remaining notes are on the crystal's structure and ground state.", "r²SCAN can give a metal moments that are too large, or that the real one lacks, and can choose the wrong order."], "caution": "The crystal's structure or ground state is in some doubt; see the notes after the results.", "structure": {"cell": {"a": 5.001, "c": 4.78}, "sites": [["Mn", "1a", 0, 0, 0], ["Au", "2c", "1/3", "2/3", 0], ["Au", "3g", 0.3264, 0, 0.5]], "relaxed_in": "r²SCAN", "starting_structure": "a calculated one from the Alexandria database"}, "values": {"plasma_frequency_eV": 5.89, "rms_fermi_velocity_1e5_m_per_s": 8.6, "resistivity_times_mean_free_path_1e-16_ohm_m2": 12.8, "lowest_plasma_frequency_eV": 5.49, "highest_plasma_frequency_eV": 6.62, "resistivity_times_mean_free_path_along_best_axis_1e-16_ohm_m2": 10.7, "resistivity_times_mean_free_path_along_worst_axis_1e-16_ohm_m2": 14.1}, "ground_state": {"method": "r²SCAN", "program": "dft", "energy_above_hull_meV_per_atom": 29, "magnetic_order": "antiferromagnetic"}, "notes_on_the_results": {"notes": ["The plasma frequency is 5.49 eV in the ab plane and 6.62 along c, with a root mean square of 5.89. On their own k-mesh, these sums have 0.31 states per eV and atom at the Fermi level.", "The resistivity times λ is 14.1 × 10⁻¹⁶ Ω m² in the ab plane and 10.7 along c, with a harmonic mean of 12.8.", "The remaining notes are on the crystal's structure and ground state.", "Another structure of this formula, one from Alexandria in space group Pmmn, lies 15 meV per atom below the crystal.", "A non-collinear magnetic order, of which none was calculated, is likely to be lower."]}, "run_times": {"this_property": ["r²SCAN single point with band energies, 11 runs (12 atoms, 392 k-points, spin-polarised): from 71 s (bands at 183 k-points) to 2.5 min (bands at 320 k-points) on 16 vCPUs (Intel Xeon), summing to 18 min.", "BoltzTraP2, band interpolation and Boltzmann transport, 4 runs (12 atoms): from 13 s (16 bands, 80 irreducible k-points) to 20 s (18 bands, 183 irreducible k-points) on 4 vCPUs (AMD EPYC), summing to 68 s.", "Together these used 4.8 vCPU-hours."]}}